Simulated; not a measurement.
{"formula": "ScTiZnGa", "space_group": "F-43m", "property": "Bader charges", "method": {"name": "r²SCAN, with Bader's analysis of the density", "program": "our DFT code", "known_error": "In our tests on over 100 crystals, our DFT code's and VASP's mean charges of an element differed by 0.01 e in the median, and by about 0.3 e at most, in perchlorates, where our DFT code's match a calculation with all the electrons."}, "notes": ["A Bader charge is not an oxidation state: in a salt it's usually smaller, and in an alloy it also counts how the atoms share the space.", "Our own script averages the atoms' charges, and gives any maximum of the density on a bond between two like atoms of a non-metal or metalloid to those atoms.", "Electrons between the atoms, as in an electride, count as an atom's unless the density has a maximum there.", "The remaining notes are on the crystal's structure and ground state.", "r²SCAN can give a metal moments that are too large, or that the real one lacks, and can choose the wrong order."], "caution": "The crystal's structure or ground state is in some doubt; see the notes after the results.", "values": {"mean_charges_e": {"Sc": 1.4, "Ti": 0.98, "Zn": -0.98, "Ga": -1.4}, "mean_basin_volumes_Å3": {"Sc": 11.5, "Ti": 13.4, "Zn": 20.0, "Ga": 23.2}}, "structure": {"cell": {"a": 6.484}, "sites": [["Sc", "4a", 0, 0, 0], ["Ti", "4b", 0.5, 0.5, 0.5], ["Zn", "4c", 0.25, 0.25, 0.25], ["Ga", "4d", 0.75, 0.75, 0.75]], "relaxed_in": "r²SCAN", "starting_structure": "a calculated one from the Open Quantum Materials Database"}, "ground_state": {"method": "r²SCAN", "program": "our DFT code", "energy_above_hull_meV_per_atom": 79, "magnetic_order": "antiferromagnetic"}, "notes_on_the_results": {"notes": ["The remaining notes are on the crystal's structure and ground state.", "In its magnetic order, a distortion strains the crystal by up to 2.8%, which is averaged out in the structure that is given."]}, "run_times": {"this_property": ["Our DFT code, r²SCAN single point with Bader charges (16 atoms, 864 k-points, spin-polarised): 71 s on 16 vCPUs (AMD EPYC)."]}}